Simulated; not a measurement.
{"pair": "B–Sc", "atomic_numbers": [5, 21], "series": ["Short-range repulsion between B and another atom", "Short-range repulsion between Sc and another atom"], "about": "The energy of two neutral atoms as they're pushed together, over that of the separate atoms in the same method. It sets how an ion scatters and slows in plasma etching, sputtering and implantation. Each value is that of the lowest electronic state found with the nuclei at rest. A real collision can be too fast to stay in that state, and can eject electrons, and in a solid the neighbours change the last few eV.", "method": "All-electron calculations in PySCF, spin-unrestricted, with scalar relativity (spin-free X2C), Gaussian nuclei, density fitting and no spin–orbit coupling. The basis is Dyall's uncontracted all-electron triple-zeta one, to which we added even-tempered diffuse functions, and d and f functions in its gaps. It has no counterpoise correction. Of the functionals, r²SCAN is the main one, and only ωB97M-V has a term for dispersion.", "search": "At each distance r²SCAN searched the spins and the numbers of filled σ, π, δ and φ orbitals, in the like double-zeta basis, with real orbitals and the symmetry C2v. It moved one electron at a time, tried the neighbouring distances' configurations and orbitals, and tried opposite spins on the two atoms. The other methods ranked up to twelve of its configurations within 2 eV of its lowest, in that basis. Its own lowest few and each of theirs were then run in the triple-zeta basis, where each method gives its lowest. They all start from r²SCAN's orbitals, so they can miss a state that it puts higher or lacks, as where Hartree–Fock would part the two spins further, or slide into another of the same symmetry. No solution's stability was tested, so one may be a saddle point, and too high. For each free atom, up to eight within 2 eV were run in every method. A d-block atom was also run from every high-spin filling of its s and d orbitals, and of their hybrids. Under about 100 eV, Hartree–Fock then made a like search of its own for the pair, and gives the lower of its two results. MP2 and CCSD(T) weren't run on that search's states.", "correlated_methods": "CCSD(T) is unrestricted MP2 in the triple-zeta basis, plus the difference between CCSD(T) and MP2 in the double-zeta one, without its highest empty orbitals. For the pair it's the lowest over the configurations that are lowest in r²SCAN, ωB97M-V or MP2. A run with an amplitude over 0.6 has broken down, and isn't counted, for the pair or for an atom. CCSD(T) also needs the same Hartree–Fock determinant in both bases. So under 100 eV it isn't given where a jump in the difference between their MP2 correlation energies suggests otherwise, as at about 0.2% of points. MP2 and CCSD(T) correlate all 26 electrons.", "formulas": "ZBL, Kr–C and Molière aren't calculations of this pair. They're the general screened Coulomb formulas that simulators of sputtering and implantation use, with the last two on Firsov's screening length, as in SDTrimSP's manual (Mutzke et al., report IPP 2019-02).", "numerical_checks": "A sample of 89 pairs was searched again, about twice as widely. Atoms with open d shells are the hardest to search, and there is one such atom in 39 of those pairs, and two in 14. Of the sample's 1845 distances, the second search was over 0.05 eV lower at 5 (at worst by 0.08 eV, for Mg–La at 2.2 Å, or 4% of its energy of 2.11 eV), and the first at 4 (at worst by 0.12 eV, for Br–Zr at 2 Å, or 7.1% of its energy of -1.67 eV). At 24 test geometries of 12 pairs, a much finer grid, exact integrals on the same density, and dropping fewer nearly dependent functions each moved r²SCAN's repulsion by at most 0.004 eV, and at most 0.7%.", "lab_check": "This sort of pair hasn't been checked against measurements, which we have only for pairs of noble gases. Pairs of noble gases missed our check against 26 curves of 14 pairs, which were fitted to the scattering of fast beams between 1954 and 1974, and mostly come from one review (Leonas, Sov. Phys. Usp. 15, 266 (1973)). At the middles of those curves, from 0.4 to 78 eV, r²SCAN's closest approach is off by a mean 5.4% (the mark was 5%, the signed mean is +3.7% and the worst 13%), CCSD(T)'s by 5.4% and the ZBL formula's by 9.7%. In its changes between pairs, of a mean 0.61 Å, r²SCAN is off by 21% (the mark was a third), with the right sign in 219 of the 222 over 0.1 Å.", "free_atoms_in_r²SCAN": {"B": {"spin": 1, "highest_filled_level_eV": -4.58}, "Sc": {"spin": 1, "highest_filled_level_eV": -3.69}}, "energies_eV": [{"distance_Å": 0.1, "r²SCAN": 7849.8, "LDA": 7843.0, "PBE0": 7849.4, "ωB97M-V": 7851.7, "Hartree–Fock": 7858.9, "MP2": 7850.1, "CCSD(T)": 7852.0, "ZBL": 7613.2, "Kr–C": 7889.5, "Molière": 7529.3}, {"distance_Å": 0.125, "r²SCAN": 5525.7, "LDA": 5518.3, "PBE0": 5525.2, "ωB97M-V": 5527.4, "Hartree–Fock": 5534.7, "MP2": 5526.2, "CCSD(T)": 5528.1, "ZBL": 5315.9, "Kr–C": 5524.0, "Molière": 5282.3}, {"distance_Å": 0.15, "r²SCAN": 4093.4, "LDA": 4085.5, "PBE0": 4093.1, "ωB97M-V": 4095.1, "Hartree–Fock": 4102.3, "MP2": 4094.6, "CCSD(T)": 4096.0, "ZBL": 3895.3, "Kr–C": 4063.4, "Molière": 3891.2}, {"distance_Å": 0.2, "r²SCAN": 2451.0, "LDA": 2443.6, "PBE0": 2450.6, "ωB97M-V": 2452.3, "Hartree–Fock": 2459.0, "MP2": 2452.4, "CCSD(T)": 2453.5, "ZBL": 2295.5, "Kr–C": 2423.3, "Molière": 2328.6}, {"distance_Å": 0.25, "r²SCAN": 1559.3, "LDA": 1553.0, "PBE0": 1558.9, "ωB97M-V": 1560.1, "Hartree–Fock": 1565.7, "MP2": 1560.0, "CCSD(T)": 1560.9, "ZBL": 1466.2, "Kr–C": 1573.0, "Molière": 1523.0}, {"distance_Å": 0.3, "r²SCAN": 1034.4, "LDA": 1029.0, "PBE0": 1034.2, "ωB97M-V": 1035.1, "Hartree–Fock": 1039.9, "MP2": 1034.7, "CCSD(T)": 1035.6, "ZBL": 987.8, "Kr–C": 1078.9, "Molière": 1059.0}, {"distance_Å": 0.35, "r²SCAN": 714.1, "LDA": 709.1, "PBE0": 714.0, "ωB97M-V": 714.8, "Hartree–Fock": 719.2, "MP2": 714.3, "CCSD(T)": 715.2, "ZBL": 691.9, "Kr–C": 769.3, "Molière": 770.0}, {"distance_Å": 0.4, "r²SCAN": 512.4, "LDA": 507.7, "PBE0": 512.3, "ωB97M-V": 513.1, "Hartree–Fock": 517.3, "MP2": 512.6, "CCSD(T)": 513.5, "ZBL": 499.6, "Kr–C": 564.5, "Molière": 578.9}, {"distance_Å": 0.45, "r²SCAN": 380.6, "LDA": 376.2, "PBE0": 380.6, "ωB97M-V": 381.3, "Hartree–Fock": 385.5, "MP2": 380.9, "CCSD(T)": 381.8, "ZBL": 369.6, "Kr–C": 423.6, "Molière": 446.5}, {"distance_Å": 0.5, "r²SCAN": 290.4, "LDA": 286.3, "PBE0": 290.4, "ωB97M-V": 291.1, "Hartree–Fock": 295.3, "MP2": 290.9, "CCSD(T)": 291.7, "ZBL": 279.1, "Kr–C": 323.7, "Molière": 351.3}, {"distance_Å": 0.6, "r²SCAN": 174.8, "LDA": 171.4, "PBE0": 174.9, "ωB97M-V": 175.4, "Hartree–Fock": 179.7, "MP2": 175.5, "CCSD(T)": 176.4, "ZBL": 167.0, "Kr–C": 197.5, "Molière": 227.1}, {"distance_Å": 0.7, "r²SCAN": 103.5, "LDA": 100.6, "PBE0": 103.5, "ωB97M-V": 104.0, "Hartree–Fock": 108.0, "MP2": 104.2, "CCSD(T)": 105.0, "ZBL": 105.2, "Kr–C": 126.1, "Molière": 152.7}, {"distance_Å": 0.8, "r²SCAN": 59.75, "LDA": 57.23, "PBE0": 59.82, "ωB97M-V": 60.15, "Hartree–Fock": 63.87, "MP2": 60.43, "CCSD(T)": 61.18, "ZBL": 68.75, "Kr–C": 83.42, "Molière": 105.5}, {"distance_Å": 0.9, "r²SCAN": 34.21, "LDA": 31.98, "PBE0": 34.31, "ωB97M-V": 34.57, "Hartree–Fock": 38.13, "MP2": 34.88, "CCSD(T)": 35.58, "ZBL": 46.29, "Kr–C": 56.8, "Molière": 74.26}, {"distance_Å": 1.0, "r²SCAN": 19.7, "LDA": 17.7, "PBE0": 19.82, "ωB97M-V": 20.04, "Hartree–Fock": 23.51, "MP2": 20.34, "CCSD(T)": 21.01, "ZBL": 31.9, "Kr–C": 39.59, "Molière": 53.0}, {"distance_Å": 1.1, "r²SCAN": 11.53, "LDA": 9.756, "PBE0": 11.69, "ωB97M-V": 11.89, "Hartree–Fock": 15.28, "MP2": 12.12, "CCSD(T)": 12.79, "ZBL": 22.41, "Kr–C": 28.12, "Molière": 38.25}, {"distance_Å": 1.2, "r²SCAN": 6.811, "LDA": 5.294, "PBE0": 7.042, "ωB97M-V": 7.243, "Hartree–Fock": 10.6, "MP2": 7.373, "CCSD(T)": 8.059, "ZBL": 16.0, "Kr–C": 20.29, "Molière": 27.84}, {"distance_Å": 1.3, "r²SCAN": 3.86, "LDA": 2.536, "PBE0": 4.172, "ωB97M-V": 4.423, "Hartree–Fock": 7.774, "MP2": 4.418, "CCSD(T)": 5.129, "ZBL": 11.59, "Kr–C": 14.82, "Molière": 20.41}, {"distance_Å": 1.4, "r²SCAN": 1.876, "LDA": 0.652, "PBE0": 2.236, "ωB97M-V": 2.547, "Hartree–Fock": 5.764, "MP2": 2.396, "CCSD(T)": 3.13, "ZBL": 8.494, "Kr–C": 10.95, "Molière": 15.05}, {"distance_Å": 1.5, "r²SCAN": 0.529, "LDA": -0.634, "PBE0": 0.9, "ωB97M-V": 1.251, "Hartree–Fock": 3.671, "MP2": 0.98, "CCSD(T)": 1.717, "ZBL": 6.299, "Kr–C": 8.156, "Molière": 11.16}, {"distance_Å": 1.6, "r²SCAN": -0.346, "LDA": -1.464, "PBE0": 0.019, "ωB97M-V": 0.391, "Hartree–Fock": 2.118, "MP2": 0.043, "CCSD(T)": 0.756, "ZBL": 4.72, "Kr–C": 6.12, "Molière": 8.309}, {"distance_Å": 1.8, "r²SCAN": -1.916, "LDA": -2.728, "PBE0": -1.613, "ωB97M-V": -0.979, "Hartree–Fock": 0.19, "MP2": -1.048, "CCSD(T)": -0.77, "ZBL": 2.728, "Kr–C": 3.506, "Molière": 4.66}], "closest_approach": {"about": "The turning point of a head-on collision with that energy in the centre-of-mass frame, by interpolating each method's energies.", "values": [{"energy_eV": 1, "distance_Å": {"r²SCAN": 1.46, "LDA": 1.378, "PBE0": 1.491, "ωB97M-V": 1.526, "Hartree–Fock": 1.682, "MP2": 1.498, "CCSD(T)": 1.574, "ZBL": 2.202, "Kr–C": 2.273, "Molière": 2.352}, "formulas'_errors_in_%_of_r²SCAN's_distance": {"ZBL": 50.8, "Kr–C": 55.7, "Molière": 61.1}, "of_the_methods_but_Hartree–Fock": {"spread_in_%_of_r²SCAN's_distance": 13.4, "against_ZBL": "all stop the atoms closer together"}}, {"energy_eV": 3, "distance_Å": {"r²SCAN": 1.339, "LDA": 1.28, "PBE0": 1.356, "ωB97M-V": 1.372, "Hartree–Fock": 1.541, "MP2": 1.366, "CCSD(T)": 1.408, "ZBL": 1.764, "Kr–C": 1.857, "Molière": 1.955}, "formulas'_errors_in_%_of_r²SCAN's_distance": {"ZBL": 31.8, "Kr–C": 38.7, "Molière": 46.1}, "of_the_methods_but_Hartree–Fock": {"spread_in_%_of_r²SCAN's_distance": 9.5, "against_ZBL": "all stop the atoms closer together"}}, {"energy_eV": 10, "distance_Å": {"r²SCAN": 1.127, "LDA": 1.096, "PBE0": 1.131, "ωB97M-V": 1.134, "Hartree–Fock": 1.218, "MP2": 1.139, "CCSD(T)": 1.153, "ZBL": 1.347, "Kr–C": 1.43, "Molière": 1.537}, "formulas'_errors_in_%_of_r²SCAN's_distance": {"ZBL": 19.5, "Kr–C": 26.9, "Molière": 36.4}, "of_the_methods_but_Hartree–Fock": {"spread_in_%_of_r²SCAN's_distance": 5.0, "against_ZBL": "all stop the atoms closer together"}}, {"energy_eV": 30, "distance_Å": {"r²SCAN": 0.924, "LDA": 0.911, "PBE0": 0.924, "ωB97M-V": 0.926, "Hartree–Fock": 0.948, "MP2": 0.928, "CCSD(T)": 0.932, "ZBL": 1.017, "Kr–C": 1.081, "Molière": 1.176}, "formulas'_errors_in_%_of_r²SCAN's_distance": {"ZBL": 10.1, "Kr–C": 17.0, "Molière": 27.3}, "of_the_methods_but_Hartree–Fock": {"spread_in_%_of_r²SCAN's_distance": 2.3, "against_ZBL": "all stop the atoms closer together"}}, {"energy_eV": 100, "distance_Å": {"r²SCAN": 0.706, "LDA": 0.701, "PBE0": 0.706, "ωB97M-V": 0.707, "Hartree–Fock": 0.715, "MP2": 0.708, "CCSD(T)": 0.709, "ZBL": 0.711, "Kr–C": 0.755, "Molière": 0.815}, "formulas'_errors_in_%_of_r²SCAN's_distance": {"ZBL": 0.7, "Kr–C": 6.9, "Molière": 15.4}, "of_the_methods_but_Hartree–Fock": {"spread_in_%_of_r²SCAN's_distance": 1.2, "against_ZBL": "all stop the atoms closer together"}}, {"energy_eV": 300, "distance_Å": {"r²SCAN": 0.4939, "LDA": 0.4913, "PBE0": 0.4939, "ωB97M-V": 0.4943, "Hartree–Fock": 0.497, "MP2": 0.4942, "CCSD(T)": 0.4947, "ZBL": 0.4868, "Kr–C": 0.515, "Molière": 0.535}, "formulas'_errors_in_%_of_r²SCAN's_distance": {"ZBL": -1.4, "Kr–C": 4.2, "Molière": 8.3}, "of_the_methods_but_Hartree–Fock": {"spread_in_%_of_r²SCAN's_distance": 0.7, "against_ZBL": "all stop the atoms farther apart"}}, {"energy_eV": 1000, "distance_Å": {"r²SCAN": 0.3044, "LDA": 0.3037, "PBE0": 0.3044, "ωB97M-V": 0.3045, "Hartree–Fock": 0.3051, "MP2": 0.3044, "CCSD(T)": 0.3045, "ZBL": 0.2984, "Kr–C": 0.3108, "Molière": 0.3086}, "formulas'_errors_in_%_of_r²SCAN's_distance": {"ZBL": -2.0, "Kr–C": 2.1, "Molière": 1.4}, "of_the_methods_but_Hartree–Fock": {"spread_in_%_of_r²SCAN's_distance": 0.3, "against_ZBL": "all stop the atoms farther apart"}}, {"energy_eV": 3000, "distance_Å": {"r²SCAN": 0.1793, "LDA": 0.179, "PBE0": 0.1793, "ωB97M-V": 0.1793, "Hartree–Fock": 0.1795, "MP2": 0.1793, "CCSD(T)": 0.1794, "ZBL": 0.1735, "Kr–C": 0.1781, "Molière": 0.174}, "formulas'_errors_in_%_of_r²SCAN's_distance": {"ZBL": -3.2, "Kr–C": -0.7, "Molière": -2.9}, "of_the_methods_but_Hartree–Fock": {"spread_in_%_of_r²SCAN's_distance": 0.2, "against_ZBL": "all stop the atoms farther apart"}}]}, "momentum_transfer_cross_section": {"about": "The classical scattering integral of 1 − cos θ over the impact area, at that energy in the centre-of-mass frame, by our own quadrature. A calculated curve counts only where it's positive, so the pair's attraction is left out. The nuclear stopping is the energy that the moving atom loses to one at rest, integrated over the impact area, and so is that area times half its loss in a head-on collision. It's for the elements' mean masses, and leaves out electronic stopping.", "values": [{"energy_eV": 100, "area_Å²": {"r²SCAN": 1.88, "LDA": 1.85, "PBE0": 1.88, "ωB97M-V": 1.88, "Hartree–Fock": 1.92, "MP2": 1.88, "CCSD(T)": 1.89, "ZBL": 2.02, "Kr–C": 2.28, "Molière": 2.69}, "formulas'_errors_in_%_of_r²SCAN's_area": {"ZBL": 7.4, "Kr–C": 21.3, "Molière": 43.4}, "nuclear_stopping": {"B on Sc": {"energy_in_the_laboratory_eV": 124, "eV_Å²": {"r²SCAN": 72.8, "ZBL": 78.2}}, "Sc on B": {"energy_in_the_laboratory_eV": 516, "eV_Å²": {"r²SCAN": 303.0, "ZBL": 325.0}}}}, {"energy_eV": 300, "area_Å²": {"r²SCAN": 1.02, "LDA": 1.01, "PBE0": 1.02, "ωB97M-V": 1.02, "Hartree–Fock": 1.04, "MP2": 1.02, "CCSD(T)": 1.03, "ZBL": 0.991, "Kr–C": 1.11, "Molière": 1.26}, "formulas'_errors_in_%_of_r²SCAN's_area": {"ZBL": -3.1, "Kr–C": 8.9, "Molière": 22.7}, "nuclear_stopping": {"B on Sc": {"energy_in_the_laboratory_eV": 372, "eV_Å²": {"r²SCAN": 119.0, "ZBL": 115.0}}, "Sc on B": {"energy_in_the_laboratory_eV": 1548, "eV_Å²": {"r²SCAN": 495.0, "ZBL": 479.0}}}}, {"energy_eV": 1000, "area_Å²": {"r²SCAN": 0.414, "LDA": 0.412, "PBE0": 0.414, "ωB97M-V": 0.415, "Hartree–Fock": 0.417, "MP2": 0.414, "CCSD(T)": 0.415, "ZBL": 0.4, "Kr–C": 0.441, "Molière": 0.454}, "formulas'_errors_in_%_of_r²SCAN's_area": {"ZBL": -3.4, "Kr–C": 6.5, "Molière": 9.6}, "nuclear_stopping": {"B on Sc": {"energy_in_the_laboratory_eV": 1240, "eV_Å²": {"r²SCAN": 161.0, "ZBL": 155.0}}, "Sc on B": {"energy_in_the_laboratory_eV": 5159, "eV_Å²": {"r²SCAN": 668.0, "ZBL": 645.0}}}}, {"energy_eV": 3000, "area_Å²": {"r²SCAN": 0.159, "LDA": 0.159, "PBE0": 0.159, "ωB97M-V": 0.159, "Hartree–Fock": 0.16, "MP2": 0.159, "CCSD(T)": 0.159, "ZBL": 0.15, "Kr–C": 0.161, "Molière": 0.156}, "formulas'_errors_in_%_of_r²SCAN's_area": {"ZBL": -5.8, "Kr–C": 0.9, "Molière": -1.8}, "nuclear_stopping": {"B on Sc": {"energy_in_the_laboratory_eV": 3721, "eV_Å²": {"r²SCAN": 185.0, "ZBL": 174.0}}, "Sc on B": {"energy_in_the_laboratory_eV": 15476, "eV_Å²": {"r²SCAN": 770.0, "ZBL": 725.0}}}}]}, "electronic_states": {"about": "In r²SCAN. The screening is the energy as a share of the bare nuclei's repulsion. The spin is the excess of electrons with one spin over those with the other, or 2S. Where S² is well over S(S + 1), the determinant mixes several spin states, and its spin needn't be the true ground state's. Other methods' spins are given where their lowest configuration's differs. A dipole is positive if the second atom's end is. The next configuration's energy is over the lowest's, and is given only where one that was run lies within 1 eV. It has to differ in its numbers of σ, π, δ or φ electrons, or of doubly filled orbitals.", "values": [{"distance_Å": 0.1, "screening": 0.519, "electrons": "13 σ, 12 π, 1 δ", "spin": 2, "S²": 2.0, "highest_filled_level_eV": -3.8, "dipole_D": 1.87, "starts_tried": 18}, {"distance_Å": 0.125, "screening": 0.457, "electrons": "13 σ, 12 π, 1 δ", "spin": 2, "S²": 2.0, "highest_filled_level_eV": -2.92, "dipole_D": 1.64, "starts_tried": 18}, {"distance_Å": 0.15, "screening": 0.406, "electrons": "13 σ, 12 π, 1 δ", "spin": 2, "S²": 2.0, "highest_filled_level_eV": -2.36, "dipole_D": 1.4, "spin_in_other_methods": {"LDA": 0, "ωB97M-V": 0, "Hartree–Fock": 0, "CCSD(T)": 0}, "next_configuration_eV": 0.74, "starts_tried": 16}, {"distance_Å": 0.2, "screening": 0.324, "electrons": "13 σ, 12 π, 1 δ", "spin": 2, "S²": 2.0, "highest_filled_level_eV": -2.02, "dipole_D": 1.06, "spin_in_other_methods": {"LDA": 0, "PBE0": 0, "ωB97M-V": 0, "Hartree–Fock": 0, "MP2": 0, "CCSD(T)": 0}, "next_configuration_eV": 0.07, "starts_tried": 12}, {"distance_Å": 0.25, "screening": 0.258, "electrons": "14 σ, 12 π", "spin": 0, "S²": 0.0, "highest_filled_level_eV": -4.35, "dipole_D": 2.78, "next_configuration_eV": 0.07, "starts_tried": 11}, {"distance_Å": 0.3, "screening": 0.205, "electrons": "14 σ, 12 π", "spin": 0, "S²": 0.0, "highest_filled_level_eV": -4.3, "dipole_D": 2.42, "next_configuration_eV": 0.24, "starts_tried": 12}, {"distance_Å": 0.35, "screening": 0.165, "electrons": "14 σ, 12 π", "spin": 0, "S²": 0.0, "highest_filled_level_eV": -4.25, "dipole_D": 2.09, "next_configuration_eV": 0.68, "starts_tried": 12}, {"distance_Å": 0.4, "screening": 0.136, "electrons": "14 σ, 12 π", "spin": 0, "S²": 0.0, "highest_filled_level_eV": -4.26, "dipole_D": 1.76, "starts_tried": 9}, {"distance_Å": 0.45, "screening": 0.113, "electrons": "14 σ, 12 π", "spin": 0, "S²": 0.0, "highest_filled_level_eV": -4.47, "dipole_D": 1.43, "starts_tried": 8}, {"distance_Å": 0.5, "screening": 0.096, "electrons": "14 σ, 12 π", "spin": 0, "S²": 0.0, "highest_filled_level_eV": -5.03, "dipole_D": 1.2, "starts_tried": 5}, {"distance_Å": 0.6, "screening": 0.0694, "electrons": "14 σ, 12 π", "spin": 0, "S²": 0.0, "highest_filled_level_eV": -5.84, "dipole_D": 1.49, "starts_tried": 5}, {"distance_Å": 0.7, "screening": 0.0479, "electrons": "14 σ, 12 π", "spin": 0, "S²": 0.0, "highest_filled_level_eV": -5.14, "dipole_D": 2.44, "starts_tried": 5}, {"distance_Å": 0.8, "screening": 0.0316, "electrons": "14 σ, 12 π", "spin": 0, "S²": 0.0, "highest_filled_level_eV": -4.98, "dipole_D": 3.53, "starts_tried": 5}, {"distance_Å": 0.9, "screening": 0.0204, "electrons": "14 σ, 12 π", "spin": 0, "S²": 0.0, "highest_filled_level_eV": -4.99, "dipole_D": 4.53, "starts_tried": 6}, {"distance_Å": 1.0, "screening": 0.013, "electrons": "14 σ, 12 π", "spin": 0, "S²": 0.0, "highest_filled_level_eV": -5.01, "dipole_D": 5.36, "starts_tried": 6}, {"distance_Å": 1.1, "screening": 0.00839, "electrons": "14 σ, 12 π", "spin": 0, "S²": 0.0, "highest_filled_level_eV": -4.98, "dipole_D": 5.97, "starts_tried": 8}, {"distance_Å": 1.2, "screening": 0.00541, "electrons": "14 σ, 12 π", "spin": 0, "S²": 0.0, "highest_filled_level_eV": -4.76, "dipole_D": 6.3, "starts_tried": 8}, {"distance_Å": 1.3, "screening": 0.00332, "electrons": "14 σ, 12 π", "spin": 0, "S²": 0.0, "highest_filled_level_eV": -4.3, "dipole_D": 6.43, "starts_tried": 12}, {"distance_Å": 1.4, "screening": 0.00174, "electrons": "14 σ, 12 π", "spin": 0, "S²": 0.0, "highest_filled_level_eV": -3.81, "dipole_D": 6.58, "spin_in_other_methods": {"Hartree–Fock": 4}, "next_configuration_eV": 0.62, "starts_tried": 15}, {"distance_Å": 1.5, "screening": 0.000524, "electrons": "14 σ, 12 π", "spin": 0, "S²": 0.0, "highest_filled_level_eV": -3.41, "dipole_D": 6.81, "spin_in_other_methods": {"Hartree–Fock": 4}, "next_configuration_eV": 0.32, "starts_tried": 19}, {"distance_Å": 1.6, "screening": -0.000367, "electrons": "14 σ, 12 π", "spin": 0, "S²": 0.0, "highest_filled_level_eV": -3.12, "dipole_D": 7.09, "spin_in_other_methods": {"Hartree–Fock": 4}, "next_configuration_eV": 0.02, "starts_tried": 19}, {"distance_Å": 1.8, "screening": -0.00228, "electrons": "16 σ, 10 π", "spin": 4, "S²": 6.0, "highest_filled_level_eV": -3.99, "dipole_D": 2.96, "next_configuration_eV": 0.26, "starts_tried": 18}]}, "convergence_with_the_basis": [{"distance_Å": 0.2, "r²SCAN_eV": {"double_zeta": 2455.3, "triple_zeta": 2451.0, "quadruple_zeta": 2450.6}, "triple_over_quadruple_in_%": 0.0}, {"distance_Å": 0.5, "r²SCAN_eV": {"double_zeta": 294.6, "triple_zeta": 290.4, "quadruple_zeta": 290.3}, "triple_over_quadruple_in_%": 0.0}, {"distance_Å": 0.9, "r²SCAN_eV": {"double_zeta": 35.53, "triple_zeta": 34.21, "quadruple_zeta": 34.15}, "triple_over_quadruple_in_%": 0.2}, {"distance_Å": 1.3, "r²SCAN_eV": {"double_zeta": 4.214, "triple_zeta": 3.86, "quadruple_zeta": 3.842}, "triple_over_quadruple_in_%": 0.5}], "against_VASP": {"about": "How close VASP's PAW files can come. These are other runs than those above: r²SCAN without spin and with Fermi smearing of 0.3 eV, for the pair and its atoms, so that both codes treat spin and occupations alike. The values are free energies. VASP had its PBE-made files, a cubic box of 11 Å and the stated cutoff. Its error is against PySCF with all electrons, and includes those of its frozen cores, its overlapping spheres, its cutoff and its box, and that of PySCF's basis. The box's reached 3.5% in tests with Cs, at 3 eV. VASP's error is given as a percentage only where the all-electron repulsion is over 3 eV. A null is a run that didn't converge or finish, as VASP's may not where its spheres overlap far.", "values": [{"distance_Å": 0.6, "all_electrons_eV": 174.8, "VASP_eV": {"B and Sc at 400 eV": 78.48, "B and Sc_sv at 400 eV": 203.0, "B_h_GW and Sc_sv_GW at 900 eV": 170.5}, "error_in_%": {"B and Sc at 400 eV": -55.1, "B and Sc_sv at 400 eV": 16.1, "B_h_GW and Sc_sv_GW at 900 eV": -2.5}}, {"distance_Å": 0.7, "all_electrons_eV": 103.5, "VASP_eV": {"B and Sc at 400 eV": 53.65, "B and Sc_sv at 400 eV": 122.8, "B_h_GW and Sc_sv_GW at 900 eV": 99.58}, "error_in_%": {"B and Sc at 400 eV": -48.2, "B and Sc_sv at 400 eV": 18.6, "B_h_GW and Sc_sv_GW at 900 eV": -3.8}}, {"distance_Å": 0.8, "all_electrons_eV": 59.8, "VASP_eV": {"B and Sc at 400 eV": 37.11, "B and Sc_sv at 400 eV": 72.75, "B_h_GW and Sc_sv_GW at 900 eV": 58.12}, "error_in_%": {"B and Sc at 400 eV": -37.9, "B and Sc_sv at 400 eV": 21.7, "B_h_GW and Sc_sv_GW at 900 eV": -2.8}}, {"distance_Å": 0.9, "all_electrons_eV": 34.26, "VASP_eV": {"B and Sc at 400 eV": 25.69, "B and Sc_sv at 400 eV": 42.22, "B_h_GW and Sc_sv_GW at 900 eV": 33.8}, "error_in_%": {"B and Sc at 400 eV": -25.0, "B and Sc_sv at 400 eV": 23.3, "B_h_GW and Sc_sv_GW at 900 eV": -1.3}}, {"distance_Å": 1.0, "all_electrons_eV": 19.74, "VASP_eV": {"B and Sc at 400 eV": 17.67, "B and Sc_sv at 400 eV": 24.2, "B_h_GW and Sc_sv_GW at 900 eV": 19.68}, "error_in_%": {"B and Sc at 400 eV": -10.5, "B and Sc_sv at 400 eV": 22.6, "B_h_GW and Sc_sv_GW at 900 eV": -0.3}}, {"distance_Å": 1.1, "all_electrons_eV": 11.57, "VASP_eV": {"B and Sc at 400 eV": 12.0, "B and Sc_sv at 400 eV": 13.85, "B_h_GW and Sc_sv_GW at 900 eV": 11.57}, "error_in_%": {"B and Sc at 400 eV": 3.7, "B and Sc_sv at 400 eV": 19.7, "B_h_GW and Sc_sv_GW at 900 eV": 0.0}}, {"distance_Å": 1.2, "all_electrons_eV": 6.844, "VASP_eV": {"B and Sc at 400 eV": 7.943, "B and Sc_sv at 400 eV": 7.934, "B_h_GW and Sc_sv_GW at 900 eV": 6.846}, "error_in_%": {"B and Sc at 400 eV": 16.0, "B and Sc_sv at 400 eV": 15.9, "B_h_GW and Sc_sv_GW at 900 eV": 0.0}}, {"distance_Å": 1.3, "all_electrons_eV": 3.866, "VASP_eV": {"B and Sc at 400 eV": 4.936, "B and Sc_sv at 400 eV": 4.404, "B_h_GW and Sc_sv_GW at 900 eV": 3.864}, "error_in_%": {"B and Sc at 400 eV": 27.7, "B and Sc_sv at 400 eV": 13.9, "B_h_GW and Sc_sv_GW at 900 eV": 0.0}}, {"distance_Å": 1.4, "all_electrons_eV": 1.824, "VASP_eV": {"B and Sc at 400 eV": 2.653, "B and Sc_sv at 400 eV": 2.12, "B_h_GW and Sc_sv_GW at 900 eV": 1.824}}, {"distance_Å": 1.5, "all_electrons_eV": 0.38, "VASP_eV": {"B and Sc at 400 eV": 0.931, "B and Sc_sv at 400 eV": 0.558, "B_h_GW and Sc_sv_GW at 900 eV": 0.384}}, {"distance_Å": 1.6, "all_electrons_eV": -0.64, "VASP_eV": {"B and Sc at 400 eV": -0.322, "B and Sc_sv at 400 eV": -0.523, "B_h_GW and Sc_sv_GW at 900 eV": -0.631}}, {"distance_Å": 1.8, "all_electrons_eV": -1.789, "VASP_eV": {"B and Sc at 400 eV": -1.721, "B and Sc_sv at 400 eV": -1.721, "B_h_GW and Sc_sv_GW at 900 eV": -1.772}}]}, "run_times": ["a free atom's levels in PySCF, in r²SCAN and then Hartree–Fock, to choose its frozen core, 2 runs (1 atoms): 2 to 15 s each on 16 vCPUs (AMD EPYC).", "all-electron runs of a free atom in PySCF: a search of its configurations in r²SCAN, and then LDA, PBE0, ωB97M-V, Hartree–Fock, MP2 and CCSD(T), 2 runs (1 atoms): 6 to 141 s each on 16 vCPUs (AMD EPYC).", "all-electron runs of the pair at each distance in PySCF: a search of its configurations in r²SCAN, and then LDA, PBE0, ωB97M-V, Hartree–Fock, MP2 and CCSD(T) (2 atoms): 2,095 s on 16 vCPUs (AMD EPYC).", "a search of the pair's configurations, in all-electron Hartree–Fock in PySCF (2 atoms): 309 s on 16 vCPUs (Intel Xeon).", "all-electron runs of a free atom in PySCF, from each high-spin filling of its s and d orbitals: r²SCAN, LDA, PBE0, ωB97M-V, Hartree–Fock, MP2 and CCSD(T) (1 atoms): 102 s on 16 vCPUs (AMD EPYC).", "all-electron r²SCAN single points without spin in PySCF, of the pair and its atoms (2 atoms): 57 s on 16 vCPUs (AMD EPYC)."]}